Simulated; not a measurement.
{"formula": "BaCaCuGe3", "space_group": "Fmmm", "property": "plasma frequency and Fermi velocity", "method": {"name": "r²SCAN", "program": "The DFT code and BoltzTraP2 26.3.1", "known_error": "In our tests on 28 metals, its plasma frequencies missed the measured ones by 13% in the median and were mostly too high, most of all in the magnets Fe and FeSn, at 1.7 and 2.6 times the measured."}, "notes": ["BoltzTraP2 interpolated the bands from 320 irreducible k-points. The sums over the Fermi surface are at 300 K, without spin–orbit coupling. The plasma frequency is Drude's, unscreened. All electrons are taken to have one mean free path λ, which isn't calculated. Correlations that make electrons heavier are left out."], "values": {"plasma_frequency_eV": 1.56, "rms_fermi_velocity_1e5_m_per_s": 3.37, "resistivity_times_mean_free_path_1e-16_ohm_m2": 73.4, "lowest_plasma_frequency_eV": 0.99, "highest_plasma_frequency_eV": 2.23, "resistivity_times_mean_free_path_along_best_axis_1e-16_ohm_m2": 35.6, "resistivity_times_mean_free_path_along_worst_axis_1e-16_ohm_m2": 176}, "structure": {"cell": {"a": 8.405, "b": 9.382, "c": 14.767}, "sites": [["Ba", "8f", 0.25, 0.25, 0.25], ["Ca", "8h", 0, 0.2388, 0], ["Cu", "8i", 0, 0, 0.3338], ["Ge", "8i", 0, 0, 0.1642], ["Ge", "16n", 0.2389, 0, 0.4179]], "relaxed_in": "r²SCAN", "starting_structure": "a calculated one from the Open Quantum Materials Database"}, "ground_state": {"method": "r²SCAN", "program": "dft", "energy_above_hull_meV_per_atom": 43, "magnetic_order": "none"}, "notes_on_the_results": {"notes": ["The plasma frequency is 2.23 eV along a, 1.14 along b and 0.99 along c, with a root mean square of 1.56. On their own k-mesh, these sums have 0.20 states per eV and atom at the Fermi level.", "The resistivity times λ is 35.6 × 10⁻¹⁶ Ω m² along a, 142 along b and 176 along c, with a harmonic mean of 73.4."]}, "run_times": {"this_property": ["r²SCAN single point with band energies, 5 runs (12 atoms, 189 k-points): from 17 s (bands at 58 k-points) to 57 s (bands at 320 k-points) on 16 vCPUs, summing to 2.9 min.", "BoltzTraP2, band interpolation and Boltzmann transport, 3 runs (12 atoms, 5 bands): from 2 s (58 irreducible k-points) to 3 s (320 irreducible k-points) on 4 vCPUs (AMD EPYC), summing to 8 s.", "Together these used 47 vCPU-minutes."]}}